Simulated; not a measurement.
{"formula": "Ba4Cu3SnO9", "space_group": "Pm-3n", "property": "relaxed structure and formation energy", "method": {"name": "r²SCAN", "program": "dft", "known_error": "On oxides and halides in our tests, it missed measured formation enthalpies by 0.07 eV per atom and volumes by 1% on average. Its competing phases and elements may have used any of our builds. Put on one zero, their energies agreed within 0.13 meV per atom in nine of ten, but about one magnetic run in fifty ended in another state."}, "notes": ["A learned potential took the relaxation's first steps, and DFT finished it. No distortion of lower symmetry was looked for, except any that an order of spins or orbitals brings, so the crystal may be unstable against one.", "The values with spin–orbit coupling rest on a further run, with no atom moved and the spins started along c. All the others leave it out.", "The hull is built from a list of measured and predicted phases of these elements, in the same method. Most of those were relaxed by a learned potential and then loosely by DFT, which in a few left the potential's cell as it was.", "In our tests the cohesive energies of 22 transition metals missed by 0.4 eV per atom on average, and a compound carries its elements' errors in proportion.", "A label such as O1 counts that element's sites, in the structure's order.", "The formation energy is relative to bcc Ba, fcc Cu, grey Sn and O₂ molecules.", "Our list of phases has no other structure of this formula, so none was compared.", "The relaxed crystal is itself among the listed phases, one from the Materials Project.", "r²SCAN can choose the wrong magnetic order, or give one to a crystal that really has none."], "caution": "Some of these results are doubtful; see the notes after them.", "values": {"formation_energy_eV_per_atom": -2.008, "energy_above_hull_meV_per_atom": 35, "cohesive_energy_eV_per_atom": 4.87, "band_gap_eV": 0.35, "gap_is_direct": false, "least_direct_gap_eV": 0.91, "density_g_per_cm3": 6.56, "volume_Å3_per_atom": 14.93, "magnetic_order": "antiferromagnetic", "kind_of_order_is_decided_in_this_method": true, "net_moment_μB_per_formula_unit": 0.0, "formation_energy_with_spin_orbit_eV_per_atom": -2.007, "band_gap_with_spin_orbit_eV": 0.35, "dimensions_of_bonding": 3, "is_polar": false, "nearest_neighbours_Å": {"Cu–O": 1.92, "Sn–O": 2.07, "Ba–O": 2.82}, "neighbours": {"Ba": "9 O at 2.82 Å", "Cu": "4 O (2 at 1.92 and 2 at 1.99 Å) [CuO₄ square]", "Sn": "6 O at 2.07 Å [SnO₆ octahedron]", "O1": "2 Cu at 1.99 Å (180° apart) and 4 Ba at 2.82 Å", "O2": "1 Cu at 1.92 Å, 1 Sn at 2.07 Å (Cu–O–Sn 180°) and 4 Ba at 2.82 Å"}, "shortest_distances_of_other_pairs_Å": {"Ba–Cu": 3.45, "Ba–Sn": 3.45, "Ba–Ba": 3.99, "Cu–Cu": 3.99, "Cu–Sn": 3.99}, "lowest_mixture_of_other_formulas": [{"formula": "BaCuO2", "space_group": "Cmcm", "share_of_atoms": 0.471, "formation_energy_eV_per_atom": -1.864, "structure_is_from": "the Materials Project"}, {"formula": "Ba2SnO4", "space_group": "I4/mmm", "share_of_atoms": 0.412, "formation_energy_eV_per_atom": -2.612, "structure_is_from": "the Materials Project"}, {"formula": "CuO", "space_group": "C2/c", "share_of_atoms": 0.118, "formation_energy_eV_per_atom": -0.771, "structure_is_from": "the Materials Project"}], "energy_above_that_mixture_meV_per_atom": 35}, "structure": {"cell": {"a": 7.978}, "sites": [["Ba", "8e", 0.25, 0.25, 0.25], ["Cu", "6b", 0, 0.5, 0.5], ["Sn", "2a", 0, 0, 0], ["O", "6c", 0.25, 0, 0.5], ["O", "12f", 0.2598, 0, 0]], "relaxed_in": "r²SCAN", "before_relaxation": {"source": "a calculated one from the Materials Project", "space_group": "Pm-3n", "cell": {"a": 8.085}, "sites": [["Ba", "8e", 0.25, 0.25, 0.25], ["Cu", "6b", 0, 0.5, 0.5], ["Sn", "2a", 0, 0, 0], ["O", "6c", 0.25, 0, 0.5], ["O", "12f", 0.2606, 0, 0]]}}, "notes_on_the_results": {"notes": ["Through its 9 O, Ba shares faces with 6 Ba and 2 Sn, edges with 6 Cu, and corners with 9 Ba. Through its 4 O, Cu shares edges with 8 Ba, and corners with 2 Cu (Cu–O–Cu 180°) and 2 Sn. Through its 6 O, Sn shares faces with 8 Ba, and corners with 6 Cu.", "The band gap is indirect, from a point near k = (0.5, 0.3, 0) to Γ. The least direct gap lies at Γ. Here k is in the reciprocal axes of the conventional cell.", "Without a U, the gap in r²SCAN of a compound with moments on an open d shell can be several times too narrow."]}, "run_times": {"relaxation_and_ground_state": ["The learned potential PET-MAD, first guess at the structure, which DFT may not use (34 atoms): 16 s on 4 vCPUs (AMD EPYC).", "r²SCAN single point, 3 runs (34 atoms): from 19 s (54 k-points, light settings) to 26 s (3×3×3 k-mesh, spin-polarised) on 4 vCPUs (AMD EPYC), summing to 67 s.", "r²SCAN single point, 11 runs (spin-polarised): from 11 s (34 atoms, 54 k-points, light settings) to 36 s (34 atoms, 5×5×5 k-mesh) on 16 vCPUs (AMD EPYC), summing to 3.8 min.", "r²SCAN relaxation, 4 runs (34 atoms, spin-polarised): from 11 s (54 k-points, 4 steps) to 37 s (54 k-points, 5 steps) on 16 vCPUs (AMD EPYC), summing to 94 s.", "r²SCAN single point, 4 runs (34 atoms, 54 k-points, spin-polarised, light settings): 4.3 to 5.8 min each on 16 vCPUs (AMD EPYC), summing to 20 min.", "r²SCAN single point with band energies, 4 runs (34 atoms, spin-polarised): from 28 s (36 k-points, bands at 18 k-points) to 71 s (5×5×5 k-mesh, bands at 52 k-points) on 16 vCPUs (AMD EPYC), summing to 3.5 min.", "r²SCAN+SOC single point with band energies (34 atoms, 36 k-points, bands at 18 k-points): 63 s on 16 vCPUs (AMD EPYC).", "Together these used 8.0 vCPU-hours."]}}